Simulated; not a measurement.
{"formula": "K2LaPrS4", "space_group": "P2/m", "property": "relaxed structure and formation energy", "method": {"name": "r²SCAN+rVV10", "program": "our DFT code"}, "notes": ["A learned potential took the relaxation's first steps, and DFT finished it. No distortion of lower symmetry was looked for, except any that an order of spins or orbitals brings, so the crystal may be unstable against one.", "The hull is built from a list of measured and predicted phases of these elements, in the same method. Most of those were relaxed by a learned potential and then loosely by DFT, which in a few left the potential's cell as it was.", "A label such as K1 counts that element's sites, in the structure's order.", "The formation energy is relative to bcc K, double hcp La, double hcp Pr and orthorhombic S₈.", "Our list of phases has no other structure of this formula, so none was compared.", "Pr is calculated as trivalent, with its 4f electrons held in the core, so their moment and levels are left out. Its PAW file is pslibrary's, regenerated with an added f projector that was set by agreement with VASP.", "Holding 4f in the core leaves false steps in formation energy from one lanthanide to the next. The energy above the hull mostly cancels these steps. A frozen 4f shell overstates the lanthanides' contraction. In our r²SCAN tests against measured cells, insulators' volumes were typically 2% too large with Pr or Nd and 1 to 2% too small with Dy to Tm, against 0.5% too large with Y, La or Lu.", "The gap in r²SCAN+rVV10 is usually too narrow, but the 4f levels that are left out, above all Pr's and Tb's, can really lie inside a wide gap, and make the real one narrower still."], "structure": {"cell": {"a": 7.342, "b": 4.239, "c": 7.675, "beta": 108.59}, "sites": [["K", "1a", 0, 0, 0], ["K", "1e", 0.5, 0.5, 0], ["La", "1f", 0, 0.5, 0.5], ["Pr", "1g", 0.5, 0, 0.5], ["S", "2m", 0.2394, 0, 0.7124], ["S", "2n", 0.2644, 0.5, 0.2877]], "relaxed_in": "r²SCAN+rVV10", "before_relaxation": {"source": "a calculated one from the Alexandria database", "space_group": "P2/m", "cell": {"a": 7.384, "b": 4.262, "c": 7.784, "beta": 108.42}, "sites": [["K", "1a", 0, 0, 0], ["K", "1e", 0.5, 0.5, 0], ["La", "1f", 0, 0.5, 0.5], ["Pr", "1g", 0.5, 0, 0.5], ["S", "2m", 0.2378, 0, 0.7081], ["S", "2n", 0.2657, 0.5, 0.2916]]}}, "values": {"formation_energy_eV_per_atom": -2.169, "energy_above_hull_meV_per_atom": 0, "band_gap_eV": 2.72, "gap_is_direct": false, "least_direct_gap_eV": 2.73, "density_g_per_cm3": 3.57, "volume_Å3_per_atom": 28.3, "magnetic_order_without_4f_moments": "none", "dimensions_of_bonding": 3, "is_polar": false, "nearest_neighbours_Å": {"Pr–S": 2.88, "La–S": 2.9, "K–S": 3.21}, "neighbours": {"K1": "6 S at 3.23 Å [KS₆ octahedron, angles 82 to 98°]", "K2": "6 S at 3.21 Å [KS₆ octahedron, angles 82 to 98°]", "La": "6 S at 2.90 Å [LaS₆ octahedron, angles 86 to 94°]", "Pr": "6 S (2 at 2.88 and 4 at 2.89 Å) [PrS₆ octahedron, angles 86 to 94°]", "S1": "1 Pr at 2.88 Å, 2 La at 2.90 Å and 3 K (2 at 3.21 and 1 at 3.23 Å)", "S2": "2 Pr at 2.89 Å, 1 La at 2.90 Å and 3 K (1 at 3.21 and 2 at 3.23 Å)"}, "lowest_mixture_of_other_formulas": [{"formula": "KLaS2", "space_group": "R-3m", "share_of_atoms": 0.5, "formation_energy_eV_per_atom": -2.205, "structure_is_from": "the Materials Project"}, {"formula": "KPrS2", "space_group": "R-3m", "share_of_atoms": 0.5, "formation_energy_eV_per_atom": -2.134, "structure_is_from": "the Materials Project"}], "energy_above_that_mixture_meV_per_atom": 0}, "notes_on_the_results": {"notes": ["Through its 6 S, La shares edges with 2 La and 4 Pr. Through its 6 S, Pr shares edges with 4 La and 2 Pr. That count leaves out K.", "No moments survive from a start with parallel spins.", "The band gap is indirect, from Γ to the zone-boundary point k = (0.5, 0.5, −0.5). The least direct gap lies at Γ. Here k is in the reciprocal axes of the conventional cell."], "on_the_method": {"known_error": "On compounds with a large volume per atom in our tests, it missed measured formation enthalpies by 0.06 eV per atom and volumes by 1.7% on average. Its competing phases and elements may have used any of our builds. Put on one zero, their energies agreed within 0.13 meV per atom in nine of ten, but about one magnetic run in fifty ended in another state."}}, "run_times": {"relaxation_and_ground_state": ["The learned potential PET-OMat, first guess at the structure, which DFT may not use (8 atoms): 10 s on 4 vCPUs (AMD EPYC).", "Our DFT code, r²SCAN+rVV10 single point, 2 runs (8 atoms): 14 s (48 k-points, spin-polarised) and 18 s (168 k-points) on 4 vCPUs (Intel Xeon).", "Our DFT code, r²SCAN+rVV10 relaxation (8 atoms, 48 k-points, 5 steps): 20 s on 4 vCPUs (Intel Xeon).", "Our DFT code, r²SCAN+rVV10 single point with band energies (8 atoms, 48 k-points, bands at 108 k-points): 7 s on 16 vCPUs (Intel Xeon).", "Our DFT code, r²SCAN+rVV10 single point with band energies (8 atoms, 48 k-points, bands at 20 k-points): 12 s on 4 vCPUs (Intel Xeon).", "Together these used 6.8 vCPU-minutes."]}}